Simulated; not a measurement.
{"step": "Ti(C2H4)Cl3* → TiCl3* + C2H4*", "face": "Al₃Ti(110)", "about": "Part of a network of reactions for the thermal atomic layer deposition of Al3Ti on itself. The slab was cut from the crystal at rev-vdW-DF2's lattice (a = 3.833, c = 8.610 Å), and is 8.1 Å thick, with its lowest 57% of atoms held and Al outermost. In rev-vdW-DF2 it had the lowest surface energy of 23 endings of 9 low-index faces that aren't polar, each in its smallest cell, at chemical potentials midway between those of the film's equilibria with its two neighbouring solids. In rev-vdW-DF2's tests of this slab with Cl, CO and an adatom, a finer k-mesh than the energies' moved an energy of adsorption by up to 0.03 eV (1.9%), a wider cell (where the site was the same) by 0.007 eV (0.5%), and more held layers by 0.07 eV (4.5%), where the percentages are of those energies' mean size.", "method": "Plane-wave PAW DFT in our DFT code. rev-vdW-DF2 made the structures and vibrations, from starts that learned potentials proposed, and r²SCAN+rVV10, optB88-vdW and RPBE are single points on those structures. optB88-vdW is close kin to rev-vdW-DF2, so their agreement shows little, and RPBE has no dispersion, so it binds large fragments too weakly. A star marks what is adsorbed. Each fragment is alone in its cell on a clean face, where a film that grows is crowded and rough. Energies are electronic, with no zero-point energy unless they say so. The slab is Al66Ti18, with its lowest 48 atoms held, in a cell of 1.40 nm² by 25 Å, with a dipole correction. Its k-mesh is 2×2 shifted for structures and 3×3 shifted for energies, which are extrapolated from a Gaussian smearing of 0.2 eV. Each energy had a search for lower electronic states. rev-vdW-DF2's also tested for a magnet, and the other methods have spin only where it found one. Wavenumbers are with the slab held still, so by the reduced mass the stretch of a bond to one of its atoms is too low, by up to about half where that atom is much the lighter. Reactants and products are each at their lowest found, and apart, from runs that aren't among those timed here. Atoms count as bonded within 1.22 times the sum of their covalent radii plus 0.1 Å, and hollows of different stacking aren't told apart.", "search": "The learned potential PET-MAD began 32 scans, and refined the lowest, which it also tried at 24 other places. Another learned potential climbed from 32 copies of the lowest tops. DFT tried 1 of the lowest paths, and a lower one may exist. Moves between sites and conformers are taken to be faster than the step. One calculator jumped between all these structures, which is the likely cause of any warning on its trajectory's energy.", "known_errors": ["Against 15 barriers of small molecules on Ru, Rh, Ir and NiAl, derived from measurements (three are those of functionals that match molecular beams, one of them RPBE), the mean absolute error was 0.41 eV (46% of the mean size) in rev-vdW-DF2, 0.50 (55%) in r²SCAN+rVV10, 0.35 (39%) in optB88-vdW and 0.16 (18%) in RPBE. On average rev-vdW-DF2 put the 7 from the gas 0.56 eV (77%) too low, the 5 splittings on the surface 0.29 eV (31%) too low and the 3 recombinations 0.28 eV (22%) too high. In rev-vdW-DF2, 29 differences between them of over 0.2 eV (0.87 on average) were 58% off, and 86% had the right sign. So rev-vdW-DF2 missed our pass mark (0.2 eV and 25%, with differences under 50% off and 85% right in sign). RPBE met it. Trends between faces are barely tested. No measured case had a halogen, a precursor or a large ligand, or was on Mo or a silicide.", "In all 26 whole reactions that were checked against tabulated enthalpies (of metal halides, carbonyls and RuO₄), all four methods put the way from the gaseous precursor to the film too far uphill, by a mean 1.6 to 1.9 eV a molecule (47% to 57% of the mean size). Their spread doesn't show this error, and how it's shared among the steps is unknown.", "A random 162 steps were searched again on PET-MAD alone, about three times as hard and from another seed. In rev-vdW-DF2 its top was over 0.1 eV lower (about 14% of a typical barrier) in 24, and that much higher in 11. Only 10 of the lower ones were converged saddles that lead to the products, and those were at most 0.5 eV lower.", "As a test of the program alone, VASP made r²SCAN+rVV10 single points on the same structures for 1099 steps of smaller fragments without spin. Its barriers differed from our DFT code's by a mean 0.004 eV (0.6% of their mean size), and by at most 0.03."], "outcome": "The top is a saddle that was converged on DFT's forces, with a negative curvature along its mode. DFT relaxations from its two sides gave the structures before and after it. Those could stop at 0.05 eV/Å, so either may be a shelf and no true minimum.", "top_above_the_reactants_eV": {"rev-vdW-DF2": 0.59, "r²SCAN+rVV10": 0.7, "optB88-vdW": 0.57, "RPBE": 0.52, "range": "0.18 eV, 30% of their mean size (0.13 eV without RPBE)"}, "reaction_energy_eV": {"rev-vdW-DF2": 0.52, "r²SCAN+rVV10": 0.49, "optB88-vdW": 0.5, "RPBE": 0.43, "range": "0.09 eV, 19% of their mean size (0.03 eV without RPBE)", "signs": "agree"}, "rates": {"about": "By transition-state theory, at kT/h over the highest in free energy of the top and the two sides, with no tunnelling, diffusion or count of equivalent paths. Where two fragments meet, a constant is per site, and is to be multiplied by both coverages. The adsorbate's atoms vibrate harmonically on a rigid slab, with imaginary modes and those under 50 cm⁻¹ raised to that, which understates the entropy of what is loosely bound.", "°C": [200, 300, 400], "forward": {"rev-vdW-DF2_zero_point_change_to_the_top_eV": -0.02, "rev-vdW-DF2_prefactor_over_the_top_at_300_°C_per_s": "1.9e+13", "log10_rate_constant_per_s": {"rev-vdW-DF2": [7.2, 8.3, 9.0], "r²SCAN+rVV10": [6.0, 7.3, 8.2], "optB88-vdW": [7.4, 8.5, 9.2], "RPBE": [7.9, 8.9, 9.6], "range": [1.9, 1.6, 1.4], "range_without_RPBE": [1.4, 1.2, 1.0]}}, "backward": {"rev-vdW-DF2_zero_point_change_to_the_top_eV": 0.0, "rev-vdW-DF2_prefactor_over_the_top_at_300_°C_per_s": "3.7e+12", "log10_rate_constant_per_s": {"rev-vdW-DF2": [11.7, 11.9, 12.0], "r²SCAN+rVV10": [10.3, 10.7, 11.0], "optB88-vdW": [11.8, 12.0, 12.1], "RPBE": [11.6, 11.8, 11.9], "range": [1.5, 1.3, 1.1], "range_without_RPBE": [1.5, 1.3, 1.1]}}}, "in_rev-vdW-DF2": {"apart": {"Ti(C2H4)Cl3*": "Ti to 4 Al and 1 Ti; C to 1 Al (×2); Cl to 1 Al (×3)", "TiCl3*": "Ti to 4 Al and 1 Ti; Cl to 1 Al (×3)", "C2H4*": "C to 1 Al (×2)"}, "along_the_path": {"before": {"eV_against_the_top_on_the_structures_mesh": -0.61, "parting_Ti1–C5_Å": 2.37, "bonded": "Ti to 4 Al and 1 Ti; C to 1 Al (×2); Cl to 1 Al (×3)"}, "top": {"eV_against_the_top_on_the_structures_mesh": 0.0, "parting_Ti1–C5_Å": 3.8, "bonded": "Ti to 4 Al and 1 Ti; C to 1 Al (×2); Cl to 1 Al (×3)"}, "after": {"eV_against_the_top_on_the_structures_mesh": -0.05, "parting_Ti1–C5_Å": 4.05, "bonded": "Ti to 4 Al and 1 Ti; C to 1 Al (×2); Cl to 1 Al (×3)"}}, "at_the_top": {"bonds_to_the_slab_Å": {"Ti1–Ti(s)": [2.67], "Ti1–Al(s)": [2.87, 2.94, 2.95, 2.99], "C2–Al(s)": [2.0], "C5–Al(s)": [2.05], "Cl8–Al(s)": [2.39], "Cl9–Al(s)": [2.42], "Cl10–Al(s)": [2.55]}, "own_bonds_Å": {"C2–C5": 1.53, "Ti1–Cl8": 2.4, "Ti1–Cl9": 2.39, "Ti1–Cl10": 2.32}, "bader_charge_e": -2.34, "bader_charges_e": {"Ti1": 1.17, "C2": -0.63, "C5": -0.64, "Cl8": -0.75, "Cl9": -0.74, "Cl10": -0.71}, "work_function_eV": {"clean": 4.3, "with_it": 4.54}, "d_band_centre_of_the_bonded_atoms_when_clean_eV": 1.23, "largest_move_of_a_slab_atom_Å": 0.34, "wavenumbers_cm-1": "65i 55 71 76 104 121 129 152 156 163 183 188 289 289 351 406 468 541 607 914 953 962 1077 1172 1374 1382 2812 2910 2917 2978", "structure_Å": "Ti1 0.00 0.00 1.45; C2 -3.58 -2.35 2.03; H3 -3.44 -1.38 2.53; H4 -4.25 -2.96 2.67; C5 -2.26 -3.04 1.72; H6 -2.44 -4.11 1.45; H7 -1.51 -3.07 2.53; Cl8 1.55 1.59 2.37; Cl9 1.13 -1.86 2.43; Cl10 -1.84 1.08 2.36; Ti(s) -0.11 -0.07 -1.22; Al(s) -1.43 -2.21 0.04; Al(s) 1.29 2.16 0.07; Al(s) 1.28 -2.26 0.05; Al(s) -1.52 2.07 0.03; Al(s) -4.35 -2.04 0.22"}}, "doubts": ["Some of these results are doubtful; see the notes after them."], "notes_on_the_results": {"doubts": ["TiCl3* has a moment in r²SCAN+rVV10 that differs from rev-vdW-DF2's by over 2 μB, so that energy may include the slab's own magnetism."]}, "run_times": ["a search for a fragment's poses with the learned potential PET-MAD (94 atoms): 731 s on 16 vCPUs (AMD EPYC).", "a search for a step's saddles with the learned potential PET-MAD (94 atoms): 1,393 s on 16 vCPUs (Intel Xeon).", "rev-vdW-DF2 search for a saddle and its ends in our DFT code, with the learned potential PET-MAD choosing the steps (94 atoms): 2,501 s on 16 vCPUs (Intel Xeon).", "rev-vdW-DF2 relaxation of a slab in our DFT code (84 atoms): 22 s on 16 vCPUs (AMD EPYC).", "rev-vdW-DF2 single point on a slab in our DFT code, with a search for lower electronic states, 3 runs (84 to 94 atoms): 16 to 338 s each on 16 vCPUs (AMD EPYC).", "r²SCAN+rVV10 single point on a slab in our DFT code, with a search for lower electronic states, 2 runs (84 to 94 atoms): 87 to 134 s each on 16 vCPUs (AMD EPYC).", "optB88-vdW single point on a slab in our DFT code, with a search for lower electronic states, 2 runs (84 to 94 atoms): 23 to 51 s each on 16 vCPUs (AMD EPYC).", "RPBE single point on a slab in our DFT code, with a search for lower electronic states, 2 runs (84 to 94 atoms): 21 to 47 s each on 16 vCPUs (AMD EPYC, Intel Xeon).", "searches for saddles and their ends with a learned potential, and not DFT (94 atoms): 27 s on one shared H100.", "rev-vdW-DF2 force constants of an adsorbate by finite differences in our DFT code, 2 runs (94 atoms): 756 to 1,521 s each on 16 vCPUs (AMD EPYC)."]}